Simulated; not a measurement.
{"formula": "BaZnSiO4", "space_group": "P6_3", "property": "refractive index and optical absorption", "method": {"name": "r²SCAN by independent particles, moved to HSE06's gap, without excitons, local fields, phonons or spin–orbit coupling", "program": "dft", "known_error": "In our tests on 54 crystals with direct gaps over 1.2 eV, it missed the refractive index measured below the gap by 3% on average, while Abbe numbers were about a quarter too high, and absorption near the edge was often only half the measured."}, "notes": ["Coordinates of k are in the reciprocal axes of the conventional cell.", "The remaining notes are on the crystal's structure and ground state.", "The gap in r²SCAN is typically 20 to 30% too narrow, by our tests."], "values": {"refractive_index_at_long_wavelengths": 1.7, "electronic_permittivity": 2.89, "refractive_index_at_589_nm": 1.72, "refractive_index_at_589_nm_by_polarisation": {"across c": 1.72, "along c": 1.71}, "birefringence_at_long_wavelengths": 0.014, "birefringence_at_589_nm": 0.015, "abbe_number": 57, "onset_of_direct_absorption_at_1_per_μm_eV": 5.95, "onset_above_band_gap_eV": 0.49, "onset_of_direct_absorption_at_10_per_μm_eV": 6.93, "direct_absorption_at_589_nm_per_μm": 0, "efficiency_of_an_ideal_solar_cell_0.5_μm_thick_by_direct_absorption_percent": 0.0}, "structure": {"cell": {"a": 9.097, "c": 8.727}, "sites": [["Ba", "2a", 0, 0, 0], ["Ba", "2b", "1/3", "2/3", 0.0291], ["Ba", "2b", "1/3", "2/3", 0.5301], ["Zn", "6c", 0.0107, 0.3299, 0.2171], ["Si", "6c", 0.0119, 0.3399, 0.8185], ["O", "6c", 0.0657, 0.3486, 0.9979], ["O", "6c", 0.0882, 0.2344, 0.7297], ["O", "6c", 0.0957, 0.5349, 0.757], ["O", "6c", 0.1945, 0.7616, 0.3009]], "relaxed_in": "r²SCAN", "starting_structure": "a calculated one from the Materials Project"}, "ground_state": {"method": "r²SCAN", "program": "dft", "energy_above_hull_meV_per_atom": 10, "magnetic_order": "none"}, "notes_on_the_results": {"notes": ["Every transition is moved up by 1.19 eV, which makes the least direct gap 5.51 eV, as in HSE06. The band gap in HSE06 is 5.47 eV, and without phonons nothing is absorbed between the two.", "The transition across r²SCAN's least direct gap, at a point near k = (0, 0, 0.03), is forbidden or nearly so: its Kane energy 2|p|²/m is under 0.01 eV. The first transition at that point whose mean Kane energy is 1 eV or more lies 0.39 eV higher.", "Direct absorption that is under 1 per μm, but can still matter in a thick piece, begins at the least direct gap of 5.51 eV.", "Some polarisation reaches 1 per μm at 5.89 eV, and at 6.05 eV all of them do, a spread of 0.16 eV. By axis, it is first reached at 6.05 eV across c and 5.89 eV along c.", "Up to 13 eV, the mean ε₂, smoothed, has a peak of 2.8 at 9.2 eV.", "The onsets share the error of HSE06's gap. In our tests on crystals other than halides to which it gave 4 to 6 eV, HSE06 missed 14 measured band gaps by 0.4 eV on average, nearly always too narrow, and 28 edges of absorption by as much, either way."]}, "run_times": {"this_property": ["HSE06 single point with band energies (42 atoms, 12 k-points, bands at 6 k-points): 64 s on 16 vCPUs (AMD EPYC).", "r²SCAN single point with independent-particle optics, 2 runs (42 atoms, 36 k-points): 29 s (1 k-point for the optics, 104 empty bands) and 11 min (161 empty bands) on 16 vCPUs (AMD EPYC).", "Together these used 3.3 vCPU-hours."]}}